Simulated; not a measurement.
{"formula": "KTlSn2Br6", "space_group": "R3", "property": "spin–orbit splittings at the band edges", "method": {"name": "r²SCAN with spin–orbit coupling", "program": "dft", "known_error": "In our tests on 11 semiconductors with no atom heavier than tellurium, r²SCAN's split-off energies were typically 5% under the measured ones (in Carrier and Wei, arXiv:cond-mat/0403409), while its gaps are usually too narrow, and its spin splittings have had only one test against measurement (Sakano et al., arXiv:1205.3005)."}, "notes": ["The bands, and so the gap, were made self-consistent with spin–orbit coupling, with no atom moved.", "Coordinates of k are in the reciprocal axes of the conventional cell.", "The remaining notes are on the crystal's structure and ground state.", "Without spin–orbit coupling, the gap in r²SCAN+rVV10 of a halide of Tl or Pb is typically about 10% too narrow.", "With spin–orbit coupling a gap in r²SCAN+rVV10 is usually too narrow, so it needn't be nearer the real one than the gap without."], "caution": "The crystal's structure or ground state is in some doubt; see the notes after the results.", "structure": {"cell": {"a": 8.355, "c": 17.534}, "sites": [["K", "3a", 0, 0, 0], ["Tl", "3a", 0, 0, 0.5048], ["Sn", "3a", 0, 0, 0.2654], ["Sn", "3a", 0, 0, 0.7607], ["Br", "9b", 0.0477, 0.6285, 0.5204], ["Br", "9b", 0.0575, 0.412, 0.027]], "relaxed_in": "r²SCAN+rVV10", "starting_structure": "a calculated one from the Alexandria database"}, "values": {"r²SCAN_gap_without_the_coupling_eV": 2.86, "r²SCAN_gap_with_the_coupling_eV": 2.64, "valence_top_at": "near k = (0.04, 0, 0.04)", "conduction_bottom_at": "near k = (0.1, −0.04, 0.02)", "valence_spin_splitting_meV": 30, "valence_spin_splitting_coefficient_α_eV_Å": 0.42, "conduction_spin_splitting_meV": 130, "conduction_spin_splitting_coefficient_α_eV_Å": 0.84}, "ground_state": {"method": "r²SCAN+rVV10", "program": "dft", "energy_above_hull_meV_per_atom": 43, "magnetic_order": "none"}, "notes_on_the_results": {"notes": ["Without the coupling, neither edge is a threefold level that lies clear of the other bands, so no split-off energy is given.", "Spins at the valence edge: the band's two branches lie 30 meV apart. The edge lies 0.039 Å⁻¹ from Γ, where time reversal makes them meet, and 7.3 meV higher than the band there. Near Γ they part by 2αk, with a linear coefficient α of 0.42 eV Å across [0 0 1] and next to nothing along it. The spins circle round the point at right angles to k, in Rashba's pattern. Their component along any one axis makes up at most 50% of their squared length, with each direction of k weighted by its splitting squared. Rashba's pattern makes up 100% of the spins' squared length, with the same weights.", "Spins at the conduction edge: the band's two branches lie 125 meV apart. The edge lies 0.079 Å⁻¹ from Γ, where time reversal makes them meet, and 31 meV lower than the band there. Near Γ they part by 2αk, with a linear coefficient α of 0.84 eV Å across [0 0 1] and 0.38 along it. The spins keep mostly to one axis, along [0 0 1]. Their component along it makes up 99% of their squared length, with each direction of k weighted by its splitting squared. But the spin–orbit field that splits the branches keeps less to one axis than the spins do, since they follow it more fully along some axes than along others. The field's share, which is the largest α² over the sum of α² along α's three principal axes, is 45%, and counts as the overall share. Rashba's pattern makes up 1% of the spins' squared length, with the same weights.", "The remaining notes are on the crystal's structure and ground state.", "The crystal's relaxation moved far from the starting structure."]}, "run_times": {"this_property": ["r²SCAN single point, 2 runs (10 atoms): 9 s (3×3×3 k-mesh) and 22 s (5×5×5 k-mesh) on 4 vCPUs (Intel Xeon).", "r²SCAN single point with band energies, 3 runs (10 atoms, 3×3×3 k-mesh): from 16 s (bands at 22 k-points) to 33 s (bands at 47 k-points) on 4 vCPUs (Intel Xeon), summing to 66 s.", "r²SCAN+SOC single point with band energies (10 atoms, 3×3×3 k-mesh, with a search for the band edges over many further k-points): 15 s on 16 vCPUs (AMD EPYC).", "Together these used 10 vCPU-minutes."]}}